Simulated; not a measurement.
{"formula": "PdVO4", "space_group": "I4_1md", "property": "dielectric response", "method": {"name": "r²SCAN+U (U = 1 eV on V) finite displacements for the vibrations and the Born charges, by forces and Berry phases, and HSE06 perturbation theory for the electronic permittivity, at 0 K, in its magnetic order and averaged over that order's domains", "program": "dft", "known_error": "In our tests of this method on magnetic insulators in which HSE06 gave a value, most of them with a U, the electronic permittivity was typically 5% from the measured one (12 crystals, whose mean errors reached 10%), and the static one typically 7% (15, many measured at room temperature, whose mean errors reached 21%)."}, "notes": ["Perturbation theory here doesn't take r²SCAN with spin, so the electronic permittivity is HSE06's, on the same structure.", "HSE06, or a U, can also open a gap in a crystal that is really a metal, and an insulator's response then doesn't apply to it.", "The indices and the reflectance, at normal incidence, hold well below the gap and above the vibrations, and the polarisability is by Clausius and Mossotti's relation. A single permittivity is a mean over directions, and the single index and the reflectance follow from the mean electronic permittivity. The principal indices are listed lowest first, and the birefringence is their spread.", "Tensors have x along a and y in the plane of a and b, and a Born tensor is that of the atom at its site's listed position, with a row for each direction of the field. An element's sites are numbered in the structure's order.", "The listed frequencies are harmonic, at Γ and transverse, with each degenerate set given once. Stability away from Γ wasn't calculated.", "The static permittivity is for a cell that keeps its shape, so it leaves out any part from a piezoelectric strain.", "The remaining notes are on the crystal's structure and ground state.", "Without a U, r²SCAN can turn an insulating oxide or halide with moments into a metal.", "r²SCAN can give a metal moments that are too large, or that the real one lacks, and can choose the wrong order."], "caution": "Some of these results are doubtful; see the notes after them.", "values": {"static_permittivity": 30.9, "electronic_permittivity": 9.54, "ionic_permittivity": 21.4, "refractive_index": 3.09, "principal_refractive_indices": [3.007, 3.007, 3.245], "birefringence": 0.238, "reflectance_below_the_gap": 0.261, "electronic_polarisability_Å3_per_formula_unit": 10.8, "static_permittivity_tensor": [[37.1, 0, 0], [0, 37.1, 0], [0, 0, 18.7]], "electronic_permittivity_tensor": [[9.04, 0, 0], [0, 9.04, 0], [0, 0, 10.5]], "born_charges_e": [{"site": "Pd", "mean": 2.99, "tensor": [[1.94, 0, 0], [0, 3.98, 0], [0, 0, 3.06]]}, {"site": "V", "mean": 6.04, "tensor": [[3.17, 0, 0], [0, 8.77, 0], [0, 0, 6.17]]}, {"site": "O1", "mean": -2.68, "tensor": [[-0.86, 0, 0], [0, -4.41, -0.4], [0, -0.2, -2.77]]}, {"site": "O2", "mean": -1.83, "tensor": [[-0.93, 0, 0], [0, -2.72, 0.19], [0, 0.17, -1.85]]}], "infrared_active_frequencies_cm-1": [186, 193, 275, 314, 335, 381, 419, 501, 534, 572, 594, 641, 648, 700], "permittivity_that_each_adds": [4.02, 9.98, 0.59, 0.85, 1.29, 0.71, 1.21, 0.49, 0.04, 0.54, 0.73, 0.05, 0.88, 0.01], "other_optical_frequencies_cm-1": [123, 195, 280, 296, 381, 389, 562, 597, 683, 743], "highest_polar_longitudinal_frequency_cm-1": 735}, "structure": {"cell": {"a": 6.403, "c": 5.997}, "sites": [["Pd", "4a", 0, 0, 0], ["V", "4a", 0, 0, 0.4981], ["O", "8b", 0, 0.303, 0.5091], ["O", "8b", 0, 0.3111, 0.9871]], "relaxed_in": "r²SCAN", "starting_structure": "a calculated one from the Alexandria database"}, "ground_state": {"method": "r²SCAN", "program": "dft", "energy_above_hull_meV_per_atom": 89, "magnetic_order": "antiferromagnetic"}, "notes_on_the_results": {"notes": ["In r²SCAN the gap is under 0.3 eV, so the crystal was relaxed again in r²SCAN+U, with a U of 1 eV on V. These results are for that crystal, and the structure that is given is the one from which it began. The new cell is 0.3% smaller, and its gap on the k-mesh is 0.59 eV.", "Of the 21.4 that the ions add to the mean permittivity, 9.98 comes from the vibration at 193 cm⁻¹ (kinetic energy 45% O, 43% V and 12% Pd) and 4.02 from that at 186 cm⁻¹ (44% V, 31% Pd and 25% O). The polar vibrations' mean frequency, weighted by what each adds and taken over inverse squares, is 222 cm⁻¹.", "The lowest optical vibration's kinetic energy is 100% O, and the highest one's 100% O.", "The crystal has no gap in r²SCAN, and a separate run found one of 1.56 eV in HSE06.", "Where the gap without exact exchange is narrow or closed, as it is here, HSE06's electronic permittivity can be far off.", "For comparison, the crystal was relaxed again and calculated wholly in PBEsol, with a U of 2.4 eV on V. Against the new cell's, its volume there is 0.7% smaller. Its gap on the k-mesh is then 0.59 eV. That gives a mean electronic permittivity of 15.32 and a static one of 32.0, with the lowest vibration at 117 cm⁻¹. That relaxation, and any run in PBEsol with phonons or Berry phases, count in this record's times, but not in its values."]}, "run_times": {"this_property": ["r²SCAN+U single point, 4 runs (24 atoms, spin-polarised): from 22 s (48 k-points) to 33 s (144 k-points) on 16 vCPUs (Intel Xeon), summing to 1.8 min.", "r²SCAN+U single point, 2 runs (24 atoms, 24 k-points, spin-polarised, light settings): 21 s each on 4 vCPUs (Intel Xeon).", "r²SCAN+U search for the lowest filling of the orbitals, 2 runs (24 atoms, 16 k-points, spin-polarised, light settings): 25 to 57 s each on 4 vCPUs (Intel Xeon).", "r²SCAN+U relaxation (24 atoms, 96 k-points, spin-polarised, 6 steps): 50 s on 16 vCPUs (Intel Xeon).", "r²SCAN+U single point with band energies, 3 runs (24 atoms, 144 k-points, spin-polarised): from 30 s (bands at 9 k-points) to 91 s (bands at 145 k-points) on 16 vCPUs (Intel Xeon), summing to 2.7 min.", "r²SCAN+U finite-difference Γ-point phonons with their ground state (24 atoms, 144 k-points, spin-polarised): 35 min on 16 vCPUs (Intel Xeon).", "r²SCAN+U single point with Berry-phase polarisation, 45 runs (24 atoms, 245 k-points, spin-polarised): 46 s to 3.6 min each on 16 vCPUs, summing to 91 min.", "HSE06 single point (24 atoms, 32 k-points, spin-polarised): 6.0 min on 16 vCPUs (Intel Xeon).", "HSE06 DFPT permittivity and Born charges with their ground state (24 atoms, 32 k-points, further k-points of its own for the field's response, spin-polarised): 19 min on 32 vCPUs (Intel Xeon).", "PBEsol+U single point, 4 runs (24 atoms, spin-polarised): from 15 s (30 k-points, light settings) to 30 s (48 k-points) on 4 vCPUs (Intel Xeon), summing to 92 s.", "PBEsol+U single point, 2 runs (24 atoms, spin-polarised): 18 s (144 k-points) and 34 s (240 k-points) on 16 vCPUs (Intel Xeon).", "PBEsol+U search for the lowest filling of the orbitals, 2 runs (24 atoms, 16 k-points, spin-polarised, light settings): 14 to 43 s each on 4 vCPUs (Intel Xeon).", "PBEsol+U relaxation (24 atoms, 96 k-points, spin-polarised, 5 steps): 22 s on 16 vCPUs (Intel Xeon).", "PBEsol+U single point with band energies, 3 runs (24 atoms, 144 k-points, spin-polarised): from 29 s (bands at 14 k-points) to 84 s (bands at 145 k-points) on 16 vCPUs (Intel Xeon), summing to 2.4 min.", "PBEsol+U DFPT Γ-point phonons, permittivity and Born charges with their ground state (24 atoms, 144 k-points, further k-points of its own for the field's response, spin-polarised): 9.1 min on 16 vCPUs (Intel Xeon).", "Together these used 50 vCPU-hours."]}}